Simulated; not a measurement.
{"formula": "LaAuTe2", "space_group": "P-42_1m", "property": "relaxed structure and formation energy", "method": {"name": "r²SCAN+rVV10", "program": "our DFT code"}, "notes": ["A learned potential took the relaxation's first steps, and DFT finished it. No distortion of lower symmetry was looked for, except any that an order of spins or orbitals brings, so the crystal may be unstable against one.", "The values with spin–orbit coupling rest on a further run, with no atom moved. All the others leave it out. In our tests on six compounds, our DFT code and VASP differed by 0.01 eV per atom on average in the coupling's effect on the formation energy.", "The hull is built from a list of measured and predicted phases of these elements, in the same method. Most of those were relaxed by a learned potential and then loosely by DFT, which in a few left the potential's cell as it was.", "In our tests the cohesive energies of 22 transition metals missed by 0.4 eV per atom on average, and a compound carries its elements' errors in proportion.", "The formation energy is relative to double hcp La, fcc Au and trigonal Te.", "Without spin–orbit coupling, a narrow gap in r²SCAN+rVV10 of a compound of Sb, Te, Hg or Tl can be too wide as well as too narrow.", "With spin–orbit coupling a gap in r²SCAN+rVV10 is usually too narrow, so it needn't be nearer the real one than the gap without."], "caution": "Some of these results are doubtful; see the notes after them.", "values": {"formation_energy_eV_per_atom": -1.065, "energy_above_hull_meV_per_atom": 166, "cohesive_energy_eV_per_atom": 4.33, "band_gap_eV": 0.57, "gap_is_direct": false, "least_direct_gap_eV": 0.63, "density_g_per_cm3": 7.76, "volume_Å3_per_atom": 31.61, "magnetic_order": "none", "formation_energy_with_spin_orbit_eV_per_atom": -1.05, "band_gap_with_spin_orbit_eV": 0.45, "least_direct_gap_with_spin_orbit_eV": 0.45, "dimensions_of_bonding": 3, "is_polar": false, "nearest_neighbours_Å": {"Au–Te": 2.94, "La–Te": 3.05}, "neighbours": {"La": "6 Te (2 at 3.05, 2 at 3.12 and 2 at 3.33 Å) and 4 Au at 3.64 Å [LaTe₆ octahedron, angles 72 to 105°]", "Au": "4 Te at 2.94 Å and 4 La at 3.64 Å [AuTe₄ tetrahedron, angles 105 to 120°]", "Te": "2 Au at 2.94 Å and 3 La (1 at 3.05, 1 at 3.12 and 1 at 3.33 Å)"}, "lowest_mixture_of_other_formulas": [{"formula": "LaTe2", "space_group": "P4bm", "share_of_atoms": 0.75, "formation_energy_eV_per_atom": -1.642, "structure_is_from": "the Materials Project"}, {"formula": "Au", "share_of_atoms": 0.25}], "energy_above_that_mixture_meV_per_atom": 166}, "structure": {"cell": {"a": 7.036, "c": 5.109}, "sites": [["La", "2c", 0, 0.5, 0.1867], ["Au", "2a", 0, 0, 0], ["Te", "4e", 0.1975, 0.6975, 0.7123]], "relaxed_in": "r²SCAN+rVV10", "before_relaxation": {"source": "a calculated one from the Alexandria database", "space_group": "P-42_1m", "cell": {"a": 7.073, "c": 5.186}, "sites": [["La", "2c", 0, 0.5, 0.1848], ["Au", "2a", 0, 0, 0], ["Te", "4e", 0.1969, 0.6969, 0.7132]]}}, "notes_on_the_results": {"notes": ["With a gap as narrow as this crystal's, r²SCAN+rVV10 can put the wrong valley lowest, as it does in Ge.", "Through its 6 Te, La shares edges with 2 La and 4 Au, and corners with 8 La (La–Te–La 119 to 136°) and 4 Au. Through its 4 Te, Au shares edges with 4 La, and corners with 4 La and 4 Au (Au–Te–Au 116°).", "Another structure of this formula, one from OQMD in space group Pbcm, lies 142 meV per atom below the crystal. That structure has a formation energy of −1.206 eV per atom and 29.2 Å³ per atom, and is listed with 16 atoms in its primitive cell. On its own mesh of k-points, that structure's gap is 1.1 eV in r²SCAN+rVV10.", "No moments survive from a start with parallel spins.", "The band gap is indirect, from A to Γ. The least direct gap lies at Γ.", "Spin–orbit coupling changes the gap by at most a third, and on average narrows the direct gaps by under a third of the least one, so the bands are taken not to be inverted by it."], "on_the_method": {"known_error": "On compounds with a large volume per atom in our tests, it missed measured formation enthalpies by 0.06 eV per atom and volumes by 1.7% on average. Its competing phases and elements may have used any of our builds. Put on one zero, their energies agreed within 0.13 meV per atom in nine of ten, but about one magnetic run in fifty ended in another state."}}, "run_times": {"relaxation_and_ground_state": ["The learned potential PET-MAD, first guess at the structure, which DFT may not use (8 atoms): 11 s on 4 vCPUs (AMD EPYC).", "Our DFT code, r²SCAN+rVV10 single point, 4 runs (8 atoms): from 8 s (48 k-points) to 17 s (192 k-points) on 4 vCPUs (AMD EPYC), summing to 54 s.", "Our DFT code, r²SCAN+rVV10 relaxation (8 atoms, 72 k-points, 6 steps): 19 s on 4 vCPUs (AMD EPYC).", "Our DFT code, r²SCAN+rVV10 single point with band energies, 2 runs (8 atoms, 96 k-points): 11 s (bands at 6 k-points) and 23 s (bands at 58 k-points) on 4 vCPUs (AMD EPYC).", "Our DFT code, r²SCAN+rVV10+SOC single point with band energies, 2 runs (8 atoms, 48 k-points): 12 s (with a search for the band edges over many further k-points) and 15 s (bands at 10 k-points) on 16 vCPUs (AMD EPYC).", "Together these used 15 vCPU-minutes."]}}